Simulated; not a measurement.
{"formula": "TiSnO4", "space_group": "I-4m2", "property": "band gap under pressure", "method": {"name": "r²SCAN, from cells of slightly less and more volume with the shape and atoms relaxed, at 0 K", "program": "dft", "known_error": "In our tests of r²SCAN on nine mostly stiff crystals without moments, the gap's dE/d ln V was on average 1.0 eV from the measured one and its dE/dP 7 meV per GPa, though a soft crystal's error per GPa can be many times that."}, "notes": ["The slopes leave out spin–orbit coupling, which can change them.", "The remaining notes are on the crystal's structure and ground state.", "The gap in r²SCAN is typically 20 to 30% too narrow, by our tests."], "values": {"gap_slope_with_pressure_meV_per_GPa": 8.9, "gap_slope_with_log_volume_eV": -1.65, "least_direct_gap_slope_with_log_volume_eV": -3.27, "hydrostatic_bulk_modulus_GPa": 185}, "structure": {"cell": {"a": 3.853, "c": 10.197}, "sites": [["Ti", "2a", 0, 0, 0], ["Sn", "2c", 0, 0.5, 0.25], ["O", "4e", 0, 0, 0.1954], ["O", "4f", 0, 0.5, 0.0424]], "relaxed_in": "r²SCAN", "starting_structure": "a calculated one from the Alexandria database"}, "ground_state": {"method": "r²SCAN", "program": "dft", "energy_above_hull_meV_per_atom": 82, "band_gap_eV": 2.77, "band_gap_with_spin_orbit_eV": 2.77, "magnetic_order": "none"}, "notes_on_the_results": {"notes": ["With 2% less and more volume (steps of 0.02 in ln V), and the shape and atoms relaxed, the pressure changes by +3.84 and −3.56 GPa, which is a bulk modulus of 185 GPa. Each 1% of volume changes a by 0.26% and c by 0.48%.", "The r²SCAN gap changes by +32 meV when squeezed and by −34 meV when stretched, so dE/d ln V is −1.65 eV and dE/dP is 8.9 meV per GPa.", "The least direct gap changes by +65 meV when squeezed and by −66 meV when stretched, so its dE/d ln V is −3.27 eV and its dE/dP is 17.7 meV per GPa.", "The remaining notes are on the crystal's structure and ground state.", "Another structure of this formula, one from the Materials Project in space group Cmmm, lies 56 meV per atom below the crystal."]}, "run_times": {"this_property": ["r²SCAN relaxation in a fixed cell, 7 runs (6 atoms, 512 k-points): from 9 s (1 step) to 15 s (4 steps) on 4 vCPUs (AMD EPYC), summing to 84 s.", "r²SCAN single point with band energies, 3 runs (6 atoms, 147 k-points, bands at 51 k-points): 6 s each on 4 vCPUs (AMD EPYC), summing to 18 s.", "Together these used 6.8 vCPU-minutes."]}}